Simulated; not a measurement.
{"formula": "Ca2Al2Sn2O9", "space_group": "Pbcn", "property": "point defect", "of": {"defect": "N on O's site", "site": ["O", "4c", 0, 0.4732, 0.25]}, "method": {"name": "DD-RSH-CAM supercell at one k-point, with the atoms held where r²SCAN left them after a search in PBEsol, and corrected for its size", "program": "VASP 6.6.1, with our DFT code for the band gap and the permittivities, and pydefect 0.10.1 for the correction", "known_error": "Four deep acceptors' levels were 0.4 to 1.2 eV deeper than measured."}, "notes": ["VASP then ran DD-RSH-CAM on three of the defect's structures and on the perfect cell, with the atoms held. Those are the states that were stable in r²SCAN or might become so, and the hybrid hasn't tested any other charge. The valence-band top is the perfect cell's highest level, moved by r²SCAN's step from its k-point to the true top, and the gap of 6.7 eV is DD-RSH-CAM's by our DFT code. These values leave out spin–orbit coupling, which hardly changes the ground state's gap. DD-RSH-CAM's share of exact exchange falls from 100% at short range to 30% at long range, which is the inverse of the crystal's electronic permittivity, and is half way between at 0.3 Å.", "Each charge's spin was chosen at a k-point that splits degenerate levels, and in PBEsol unless another came close there, so a higher one may be the true one. Only the nearest neighbours are listed, so longer bonds may be left out.", "In our tests on nine oxides of Zn, Cd or main-group metals, DD-RSH-CAM's gap was always wider than the measured one, by 0.7 eV on average. So this gap may be too wide, and levels may lie nearer one edge or both than is given.", "The remaining notes are on the crystal's structure and ground state.", "The gap in r²SCAN is typically 20 to 30% too narrow, by our tests."], "structure": {"cell": {"a": 8.995, "b": 5.5, "c": 14.914}, "sites": [["Ca", "8d", 0.0669, 0.1376, 0.1459], ["Al", "8d", 0.1568, 0.3093, 0.5286], ["Sn", "8d", 0.1554, 0.3661, 0.834], ["O", "4c", 0, 0.4732, 0.25], ["O", "8d", 0.0146, 0.2279, 0.9259], ["O", "8d", 0.1618, 0.3089, 0.4095], ["O", "8d", 0.1674, 0.0353, 0.7723], ["O", "8d", 0.2271, 0.4199, 0.0717]], "relaxed_in": "r²SCAN", "starting_structure": "a measured one from the Crystallography Open Database"}, "values": {"host_band_gap_eV": 6.65, "stable_charges": [1, 0, -1], "transition_levels": [{"charges": "+1/0", "above_valence_band_eV": 2.87, "below_conduction_band_eV": 3.79}, {"charges": "0/-1", "above_valence_band_eV": 4.43, "below_conduction_band_eV": 2.23}]}, "ground_state": {"method": "r²SCAN", "program": "our DFT code", "energy_above_hull_meV_per_atom": 0, "magnetic_order": "none"}, "notes_on_the_results": {"notes": ["Charges from +1 to −1 were calculated, in a supercell of 120 atoms whose images lie 10.5 Å apart. There, at one mean-value k-point, away from Γ, VASP relaxed twelve defect structures with PBEsol, and then, with r²SCAN, the best at each charge that the defect held. A relaxation stops, often at its first step in the second functional, once it is predicted to gain under 4 meV more in the first or 8 meV in the second, and that gain is counted. One that runs out of steps may have up to 50 meV left. The size correction (after Kumagai and Oba) uses a static permittivity of 9.0 to 9.9 by axis. Of three sites it is on the one that is lowest at a charge of −1, by 0.51 and 1.00 eV in PBEsol. Its other charges were started only there, and on another site its levels may differ. Of the five sites that O has, only three were calculated.", "As the Fermi level rises through the gap, the defect's charge goes from +1 to 0, then −1. (+1/0) lies 2.87 eV above the valence-band top and 3.79 eV below the conduction-band bottom. (0/−1) lies 4.43 eV above the valence-band top and 2.23 eV below the conduction-band bottom.", "Counting from the valence-band top, the study from r²SCAN's energies, in HSE06's gap of 4.8 eV, has (+1/0) at 1.28 eV; (0/−1) at 2.90 eV. That puts (+1/0) 3.55 eV and (0/−1) 1.94 eV below HSE06's conduction-band bottom.", "At a charge of −1, it has 2 Sn at 2.03 Å and 2 Ca at 2.40 Å, where O had 2 Sn at 2.07 Å and 2 Ca at 2.49 Å. At a charge of 0, with one unpaired electron and 86% of the atoms' spin on one N, it has 2 Sn at 2.12 Å and 2 Ca at 2.54 Å, where O had 2 Sn at 2.07 Å and 2 Ca at 2.49 Å. At a charge of +1, with two unpaired electrons and 87% of the atoms' spin on one N, it has 2 Sn at 2.22 Å and 2 Ca at 2.81 Å, where O had 2 Sn at 2.07 Å and 2 Ca at 2.49 Å, and lies 0.3 Å off the site."]}, "run_times": {"this_property": ["Our DFT code, r²SCAN DFPT permittivity and Born charges with their ground state (60 atoms, 12 k-points, further k-points of its own for the field's response): 5.0 min on 4 vCPUs (Intel Xeon Platinum 8488C).", "Our DFT code, RPA@r²SCAN dielectric matrix at one q-point with its ground state (60 atoms, 2 k-points, 3,078 empty bands, 100 eV screening cutoff): 4.1 min on 16 vCPUs (AMD EPYC).", "Our DFT code, DD-RSH-CAM single point (60 atoms, 8 k-points): 93 s on 32 vCPUs (AMD EPYC).", "Our DFT code, DD-RSH-CAM's screened stand-in single point with band energies (60 atoms, 8 k-points, bands at 1 k-point): 4.8 min on 32 vCPUs (Intel Xeon).", "Our DFT code, HSE06 single point with band energies (60 atoms, 8 k-points, bands at 1 k-point): 2.9 min on 32 vCPUs (Intel Xeon).", "Our DFT code, r²SCAN single point with band energies (60 atoms, 30 k-points, bands at 4 k-points): 17 s on 16 vCPUs (Intel Xeon).", "Our DFT code, r²SCAN DFPT Γ-point phonons, permittivity and Born charges with their ground state (60 atoms, 12 k-points, further k-points of its own for the field's response): 10 s on one H100 GPU.", "pydefect, finite-size charge corrections, 13 runs: 2 to 3 s each on 4 vCPUs (AMD EPYC), summing to 33 s.", "Its runs, timed or not, include those on the perfect crystal, and the semilocal search for the defect's structures."]}}